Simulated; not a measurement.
{"formula": "Li3Mg5PbBi3", "space_group": "R3m", "property": "relaxed structure and formation energy", "method": {"name": "r²SCAN+rVV10", "program": "our DFT code"}, "notes": ["A learned potential took the relaxation's first steps, and DFT finished it. No distortion of lower symmetry was looked for, except any that an order of spins or orbitals brings, so the crystal may be unstable against one.", "The values with spin–orbit coupling rest on a further run, with no atom moved. All the others leave it out. In our tests on six compounds, our DFT code and VASP differed by 0.01 eV per atom on average in the coupling's effect on the formation energy.", "The hull is built from a list of measured and predicted phases of these elements, in the same method. Most of those were relaxed by a learned potential and then loosely by DFT, which in a few left the potential's cell as it was.", "Without spin–orbit coupling, which lowers free atoms of Tl, Pb, Bi and Po, the cohesive energy is too high.", "A label such as Li1 counts that element's sites, in the structure's order.", "The formation energy is relative to bcc Li, hcp Mg, fcc Pb and rhombohedral Bi.", "Our list of phases has no other structure of this formula, so none was compared.", "The relaxed crystal is itself among the listed phases, one from the Materials Project.", "Its two gaps alone don't show whether spin–orbit coupling has inverted the bands.", "Without spin–orbit coupling, the gap in r²SCAN+rVV10 of a compound of Pb, Bi or Po can be far wider than the real one, as it is in PbTe and Bi₂Te₃.", "With spin–orbit coupling a gap in r²SCAN+rVV10 is usually too narrow, unless the bands are inverted, so it needn't be nearer the real one than the gap without."], "caution": "Some of these results are doubtful; see the notes after them.", "values": {"formation_energy_eV_per_atom": -0.428, "energy_above_hull_meV_per_atom": 6, "cohesive_energy_eV_per_atom": 2.49, "band_gap_eV": 0.65, "gap_is_direct": true, "least_direct_gap_eV": 0.65, "density_g_per_cm3": 5.22, "volume_Å3_per_atom": 25.87, "magnetic_order": "none", "formation_energy_with_spin_orbit_eV_per_atom": -0.414, "band_gap_with_spin_orbit_eV": 0.18, "least_direct_gap_with_spin_orbit_eV": 0.21, "dimensions_of_bonding": 3, "is_polar": true, "nearest_neighbours_Å": {"Li–Bi": 2.9, "Li–Pb": 2.9, "Mg–Pb": 2.91, "Mg–Bi": 2.92}, "neighbours": {"Li1": "1 Pb at 2.90 Å, 3 Bi at 2.94 Å and 6 Mg (3 at 3.36 and 3 at 3.39 Å)", "Li2 and Li3": "4 Bi at 2.90 to 2.94 Å and 6 Mg at 3.37 to 3.42 Å", "Mg1": "1 Pb at 2.91 Å, 3 Bi at 2.95 Å, 3 Mg at 3.40 Å and 3 Li at 3.42 Å", "Mg2": "3 Pb at 2.93 Å, 1 Bi at 2.93 Å, 3 Mg at 3.36 Å and 3 Li at 3.36 Å", "Mg3 and Mg5": "4 Bi at 2.92 to 2.95 Å and 6 Li at 3.37 to 3.40 Å", "Mg4": "3 Pb at 2.92 Å, 1 Bi at 3.03 Å and 6 Mg (3 at 3.36 and 3 at 3.40 Å)", "Pb": "1 Li at 2.90 Å and 7 Mg (1 at 2.91, 3 at 2.92 and 3 at 2.93 Å)", "Bi1 and Bi2": "4 Li at 2.90 to 2.94 Å and 4 Mg at 2.92 to 2.95 Å", "Bi3": "3 Li at 2.93 Å and 5 Mg (1 at 2.94, 3 at 2.95 and 1 at 3.03 Å)"}, "lowest_mixture_of_other_formulas": [{"formula": "LiMgBi", "space_group": "F-43m", "share_of_atoms": 0.75, "formation_energy_eV_per_atom": -0.526, "structure_is_from": "the Materials Project"}, {"formula": "Mg2Pb", "space_group": "Fm-3m", "share_of_atoms": 0.25, "formation_energy_eV_per_atom": -0.158, "structure_is_from": "the Materials Project"}], "energy_above_that_mixture_meV_per_atom": 6}, "structure": {"cell": {"a": 4.785, "c": 46.968}, "sites": [["Li", "3a", 0, 0, 0], ["Li", "3a", 0, 0, 0.25], ["Li", "3a", 0, 0, 0.4999], ["Mg", "3a", 0, 0, 0.1239], ["Mg", "3a", 0, 0, 0.3742], ["Mg", "3a", 0, 0, 0.6248], ["Mg", "3a", 0, 0, 0.7483], ["Mg", "3a", 0, 0, 0.8754], ["Pb", "3a", 0, 0, 0.0618], ["Bi", "3a", 0, 0, 0.3117], ["Bi", "3a", 0, 0, 0.5621], ["Bi", "3a", 0, 0, 0.8128]], "relaxed_in": "r²SCAN+rVV10", "before_relaxation": {"source": "a calculated one from the Materials Project", "space_group": "R3m", "cell": {"a": 4.893, "c": 47.014}, "sites": [["Li", "3a", 0, 0, 0], ["Li", "3a", 0, 0, 0.2499], ["Li", "3a", 0, 0, 0.5], ["Mg", "3a", 0, 0, 0.1246], ["Mg", "3a", 0, 0, 0.375], ["Mg", "3a", 0, 0, 0.6253], ["Mg", "3a", 0, 0, 0.7495], ["Mg", "3a", 0, 0, 0.8755], ["Pb", "3a", 0, 0, 0.0627], ["Bi", "3a", 0, 0, 0.3125], ["Bi", "3a", 0, 0, 0.5625], ["Bi", "3a", 0, 0, 0.8132]]}}, "notes_on_the_results": {"notes": ["With a gap as narrow as this crystal's, r²SCAN+rVV10 can put the wrong valley lowest, as it does in Ge.", "No moments survive from a start with parallel spins.", "The band gap is direct, at Γ. The conduction bands are as low at the zone-boundary point k = (0, 0.5, 1), to within 0.01 eV. Here k is in the reciprocal axes of the conventional cell."], "on_the_method": {"known_error": "On compounds with a large volume per atom in our tests, it missed measured formation enthalpies by 0.06 eV per atom and volumes by 1.7% on average. Its competing phases and elements may have used any of our builds. Put on one zero, their energies agreed within 0.13 meV per atom in nine of ten, but about one magnetic run in fifty ended in another state."}}, "run_times": {"relaxation_and_ground_state": ["The learned potential PET-MAD, first guess at the structure, which DFT may not use (12 atoms): 10 s on 4 vCPUs (Intel Xeon).", "Our DFT code, r²SCAN+rVV10 single point, 3 runs (12 atoms): from 10 s (49 k-points) to 17 s (49 k-points, spin-polarised) on 4 vCPUs (Intel Xeon 6975P-C), summing to 41 s.", "Our DFT code, r²SCAN+rVV10 relaxation (12 atoms, 100 k-points, 5 steps): 25 s on 4 vCPUs (Intel Xeon 6975P-C).", "Our DFT code, r²SCAN+rVV10 single point with band energies, 2 runs (12 atoms, 100 k-points): 17 s (bands at 8 k-points) and 33 s (bands at 59 k-points) on 4 vCPUs (Intel Xeon).", "Our DFT code, r²SCAN+rVV10+SOC single point with band energies (12 atoms, 49 k-points, bands at 7 k-points): 16 s on 4 vCPUs (AMD EPYC 9R45).", "Our DFT code, r²SCAN+rVV10+SOC single point with band energies (12 atoms, 49 k-points, with a search for the band edges over many further k-points): 3 s on one H100 GPU.", "Together these used 9.5 vCPU-minutes and 3 s of an H100."]}}